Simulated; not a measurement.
{"material": "amorphous Ta₅₂Ba₁₉Ti₁₇W₁₂ oxide", "nominal_atomic_percent": {"Ba": 5.96, "O": 68.65, "Ta": 16.3, "Ti": 5.33, "W": 3.76}, "how_its_cells_were_made": "The learned potential PET-MAD-S 1.6 cooled 6 melts of about 98 atoms (starting temperature 4000 to 4400 K) at 88 to 98 K/ps, with its pressure corrected to DFT's, to 45% of their starting temperature, and then to 300 K in a few ps. VASP, in r²SCAN+rVV10 without spin, then relaxed each glass's atoms and volume at 0 K. Springs kept the hot anions from pairing. So fast a quench leaves more disorder than a real glass has, and the composition may really crystallise or unmix.", "cell": "Number 3 of 6. One cell's values scatter about the glass's.", "atoms_in_the_cell": {"Ba": 6, "O": 67, "Ta": 16, "Ti": 6, "W": 3}, "structure": {"method": "A learned potential's quench, last relaxed in r²SCAN+rVV10 by our DFT code.", "cubic_cell_side_angstrom": 11.246, "positions_angstrom": {"Ba": [[0.51, 8.17, 3.15], [0.23, 3.33, 10.49], [10.2, 1.39, 3.52], [8.83, 6.22, 9.24], [2.71, 10.96, 10.5], [6.29, 0.94, 4.1]], "O": [[2.41, 1.53, 0.97], [7.01, 9.89, 8.6], [4.38, 5.86, 0.84], [5.28, 5.3, 5.78], [0.28, 5.45, 5.95], [4.79, 10.62, 2.75], [1.35, 6.05, 1.78], [7.28, 1.65, 1.68], [6.34, 4.85, 10.82], [3.36, 9.62, 7.55], [4.98, 2.93, 0.34], [4.41, 0.55, 8.82], [6.58, 3.38, 5.18], [4.37, 8.45, 4.68], [8.01, 1.12, 6.46], [2.76, 0.7, 6.08], [0.2, 10.54, 9.69], [1.54, 8.01, 8.66], [4.42, 3.79, 8.58], [2.74, 3.94, 11.03], [9.19, 7.96, 2.71], [9.57, 10.36, 7.72], [9.76, 6.25, 0.5], [9.33, 3.37, 5.08], [5.11, 1.72, 6.45], [6.89, 3.53, 7.71], [6.73, 8.55, 3.58], [1.01, 1.53, 8.89], [0.4, 5.26, 8.84], [8.18, 9.77, 11.12], [4.91, 6.18, 3.55], [3.29, 8.06, 2.2], [9.67, 7.28, 5.08], [3.36, 3.49, 5.89], [0.16, 9.72, 0.93], [10.82, 10.15, 4.63], [3.85, 6.27, 9.53], [1.45, 0.63, 4.03], [7.12, 6.34, 1.79], [4.9, 7.49, 7.13], [0.0, 3.24, 1.76], [1.05, 3.24, 4.25], [5.65, 8.52, 0.97], [9.36, 0.02, 1.31], [9.48, 0.57, 10.17], [7.97, 5.6, 4.1], [2.53, 6.37, 4.24], [10.56, 7.54, 7.53], [0.79, 10.34, 7.33], [6.87, 7.49, 10.23], [10.06, 8.56, 9.96], [8.29, 10.43, 4.77], [6.05, 3.78, 2.5], [8.38, 4.18, 1.33], [8.89, 5.02, 6.89], [9.73, 2.48, 8.09], [7.83, 8.5, 6.24], [10.44, 5.39, 3.28], [11.2, 1.13, 6.22], [6.12, 11.11, 11.08], [3.82, 2.05, 3.39], [7.61, 2.38, 10.6], [5.9, 10.55, 6.36], [1.96, 9.24, 5.13], [2.67, 6.6, 6.9], [2.79, 4.18, 2.5], [4.51, 8.92, 9.78]], "Ta": [[4.28, 4.59, 10.31], [0.82, 6.37, 7.52], [3.12, 6.15, 2.34], [5.16, 3.52, 6.83], [10.82, 0.82, 8.03], [7.88, 0.58, 0.18], [8.45, 2.95, 6.75], [2.56, 2.22, 4.73], [6.34, 9.37, 10.23], [7.82, 10.27, 6.75], [5.0, 8.87, 2.84], [3.6, 7.9, 8.37], [4.3, 11.24, 7.14], [9.74, 5.44, 5.24], [4.02, 6.8, 5.41], [6.31, 4.86, 4.01]], "Ti": [[11.11, 9.06, 8.42], [0.74, 4.38, 2.76], [9.05, 6.22, 2.03], [3.48, 2.72, 1.5], [6.07, 6.75, 0.5], [8.37, 8.61, 4.35]], "W": [[6.93, 3.38, 0.75], [10.14, 10.12, 11.03], [1.04, 10.69, 5.44]]}}, "density": {"method": "The volume that VASP's r²SCAN+rVV10 gave after the learned potential's quench.", "known_error": "It was 4% from the measured density (root mean square) in 45 oxide glasses and dense films.", "g_per_cm3": 6.57}, "thermal_conductivity": {"method": "Calculated by the harmonic theory of Allen and Feldman, in r²SCAN+rVV10 without spin, by our plane-wave PAW DFT code. That relaxed the cell's atoms again at its volume, to 0.003 eV/Å, and found its force constants by perturbation theory, at 500 eV and Γ. They were interpolated to 4×4×4 wavevectors, with the long-ranged forces of the Born charges. A mode's diffusivity sums its couplings to the others by the heat flux, and we gave that sum's delta function a Gaussian's standard deviation of 1.1 meV, which is four spacings of the lower half of the modes. The modes have Bose–Einstein statistics, and the structure is frozen at every temperature. Anharmonicity, the long free paths of sound waves, any electrons' heat and a film's interfaces are left out.", "known_error": "It usually reads low, and it failed its check on films. For about 55 bulk oxide glasses at room temperature, it gave a median 0.8 of the measured value, and 0.65 to 1.1 for eight in ten. About a quarter of those were measured as diffusivities, which we multiplied by our own heat capacities. For 19 oxide and nitride films the median was 0.8 too, but that range was 0.5 to 1.6, and it predicted the changes between one laboratory's films no better than assuming none. In–Zn and In–Ga–Zn oxides read 0.45 to 0.75, and no oxide of Hf or Zr could be checked. Other temperatures are nearly unchecked, and the cold values can be much lower still, as Si₃N₄'s was at 100 K.", "at_300_k_w_per_m_k": 0.584, "along_x_y_and_z_at_300_k_w_per_m_k": [0.594, 0.599, 0.56], "by_temperature_w_per_m_k": {"100 K": 0.315, "150 K": 0.415, "200 K": 0.489, "250 K": 0.544, "300 K": 0.584, "400 K": 0.638, "500 K": 0.669, "600 K": 0.689}}, "dielectric_response": {"method": "Perturbation theory in r²SCAN+rVV10 by our DFT code, on a shifted 2×2×2 mesh, with the ions' part from the harmonic modes at Γ. One soft mode can dominate that part in a cell.", "known_error": "These weren't themselves checked against measurements. In 356 oxide cells both constants were a median 2% above those of a method in VASP, whose static constant erred by about 25% against measured oxides. That one was 1.6 to 1.8 times too high for five of nine films with much La or Zr, and only 0.4 to 0.6 of the four highest measured constants, those of Nb₂O₅, SrTa₂O₆, LaLuO₃ and a bismuth borate.", "electronic_dielectric_constant": 4.05, "static_dielectric_constant": 17.8, "mean_born_charges_e": {"Ba": 2.95, "O": -2.29, "Ta": 5.72, "Ti": 4.54, "W": 5.7}}, "run_times": ["r²SCAN+rVV10 relaxation, perturbation theory with a field and Allen–Feldman sums in our DFT code (98 atoms): 540 s on 16 vCPUs (AMD EPYC)."]}